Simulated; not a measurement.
{"formula": "CaGe(BO3)2", "space_group": "R-3", "property": "point defect", "of": {"defect": "O vacancy"}, "method": {"name": "DD-RSH-CAM supercell at one k-point, with the atoms held where r²SCAN left them after a search in PBEsol, and corrected for its size", "program": "VASP 6.6.1, with our DFT code for the band gap and the permittivities, and pydefect 0.10.1 for the correction", "known_error": "Seven anion vacancies' levels were 0.2 eV from measured ones on average."}, "notes": ["Charges from +2 to −2 were calculated, in a supercell of 110 atoms whose images lie 10.8 Å apart. There, at one mean-value k-point, away from Γ, VASP relaxed ten defect structures with PBEsol, and then, with r²SCAN, the best at each charge that the defect held. A relaxation stops, often at its first step in the second functional, once it is predicted to gain under 4 meV more in the first or 8 meV in the second, and that gain is counted. One that runs out of steps may have up to 50 meV left. The size correction (after Kumagai and Oba) uses a static permittivity of 7.5 to 9.4 by axis.", "Only the nearest neighbours are listed, so longer bonds may be left out.", "The remaining notes are on the crystal's structure and ground state.", "The gap in r²SCAN is typically 20 to 30% too narrow, by our tests."], "caution": "Some of these results are doubtful; see the notes after them.", "values": {"host_band_gap_eV": 8.97, "stable_charges": [2, 0, -2], "further_charges_may_be_stable": true, "transition_levels": [{"charges": "+2/0", "above_valence_band_eV": 5.44, "below_conduction_band_eV": 3.53}, {"charges": "0/-2", "above_valence_band_eV": 7.46, "below_conduction_band_eV": 1.51}]}, "structure": {"cell": {"a": 4.708, "c": 15.637}, "sites": [["Ca", "3a", 0, 0, 0], ["Ge", "3b", 0, 0, 0.5], ["B", "6c", 0, 0, 0.2335], ["O", "18f", 0.0207, 0.4013, 0.9042]], "relaxed_in": "r²SCAN", "starting_structure": "a calculated one, made by putting other elements into a structure from the Materials Project or the Crystallography Open Database and relaxing it with the learned potential PET-OMat"}, "ground_state": {"method": "r²SCAN", "program": "our DFT code", "energy_above_hull_meV_per_atom": 6, "magnetic_order": "none"}, "notes_on_the_results": {"notes": ["VASP then ran DD-RSH-CAM on five of the defect's structures and on the perfect cell, with the atoms held. Those are the states that were stable in r²SCAN or might become so, and the hybrid hasn't tested any other charge. The valence-band top is the perfect cell's highest level, moved by r²SCAN's step from its k-point to the true top, and the gap of 9.0 eV is DD-RSH-CAM's by our DFT code. DD-RSH-CAM's share of exact exchange falls from 100% at short range to 32% at long range, which is the inverse of the crystal's electronic permittivity, and is half way between at 0.3 Å.", "As the Fermi level rises through the gap, the defect's charge goes from +2 to 0, then −2. (+2/0) lies 5.44 eV above the valence-band top and 3.53 eV below the conduction-band bottom. It takes more than one electron at once (negative U), and there the charge +1 lies 0.11 eV higher. (0/−2) lies 7.46 eV above the valence-band top and 1.51 eV below the conduction-band bottom. It takes more than one electron at once, but there the charge −1 lies 0.10 eV higher, so near that a negative U isn't shown.", "Counting from the valence-band top, the study from r²SCAN's energies, in HSE06's gap of 6.7 eV, has (+2/0) at 3.66 eV; (0/−1) at 5.83 eV; (−1/−2) at 5.95 eV. That puts (+2/0) 3.04 eV, (0/−1) 0.87 eV and (−1/−2) 0.76 eV below HSE06's conduction-band bottom.", "At a charge of +2, one B atom nearby moves 1.0 Å away from the site, and then has 3 O at 1.33 to 1.47 Å. At a charge of 0, its nearest B (at first 1.38 Å away) moves about 0.2 Å inwards. At a charge of −2, its nearest B (at first 1.38 Å away) moves by under 0.05 Å on average.", "In the study in r²SCAN, the last electron at a charge of −2 is bound hardly more deeply, if at all, than one that traps itself in the perfect crystal, which gains 0.91 eV with its self-interaction avoided. So it may belong or pass to the host, and that charge may not be stable. In our tests on nine oxides of Zn, Cd or main-group metals, DD-RSH-CAM's gap was always wider than the measured one, by 0.7 eV on average. So this gap may be too wide, and levels may lie nearer one edge or both than is given."]}, "run_times": {"this_property": ["Our DFT code, r²SCAN DFPT permittivity and Born charges with their ground state (10 atoms, 100 k-points, further k-points of its own for the field's response): 8 s on 4 vCPUs (AMD EPYC 9R45).", "Our DFT code, RPA@r²SCAN dielectric matrix at one q-point with its ground state (10 atoms, 4 k-points, 898 empty bands, 150 eV screening cutoff): 8 s on 16 vCPUs (AMD EPYC).", "Our DFT code, DD-RSH-CAM single point (10 atoms, 4×4×4 k-mesh): 9 s on 16 vCPUs (AMD EPYC).", "Our DFT code, DD-RSH-CAM's screened stand-in single point with band energies (10 atoms, 4×4×4 k-mesh, bands at 1 k-point): 22 s on 16 vCPUs (AMD EPYC).", "Our DFT code, r²SCAN single point (10 atoms, 100 k-points): 3 s on 4 vCPUs (Intel Xeon 6975P-C).", "Our DFT code, HSE06 single point with band energies (10 atoms, 4×4×4 k-mesh, bands at 1 k-point): 20 s on 16 vCPUs (Intel Xeon).", "Our DFT code, r²SCAN single point with band energies (10 atoms, 196 k-points, bands at 4 k-points): 4 s on 4 vCPUs (AMD EPYC).", "Our DFT code, r²SCAN DFPT Γ-point phonons, permittivity and Born charges with their ground state (10 atoms, 100 k-points, further k-points of its own for the field's response): 17 s on 4 vCPUs (Intel Xeon 6975P-C).", "pydefect, finite-size charge corrections, 16 runs: 1 to 4 s each on 4 vCPUs (AMD EPYC), summing to 37 s.", "Its runs, timed or not, include those on the perfect crystal, and the semilocal search for the defect's structures."]}}